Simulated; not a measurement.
{"material": "amorphous Al₀.₆Si₀.₄O₁.₇ on SiGe", "family": "amorphous insulators on silicon, germanium and other cubic channels", "design": {"channel": "SiGe", "host": "Al", "guest": "Si", "share": 0.4, "nitrogen": 0}, "what": "one cell of amorphous Al₀.₆Si₀.₄O₁.₇", "formula": "Al26O73Si17", "method": "Quenched from the melt with the learned potential PET-MAD, which also gave the vibrations, and relaxed with its cell in r²SCAN (our DFT code). The gap with vibrations is from one snapshot, so its difference from the gap at rest is noisy. A gap is at Γ. It passes over one filled level for every 20 anions, and up to as many empty ones that are spread over fewer than ten atoms. The optical permittivity is from r²SCAN in VASP.", "check_against_measurements": {"summary": "This method failed its check, against internal photoemission from one group on 12 channels and photoemission from seven groups on silicon. Between channels, a change in the insulator's conduction edge over the channel's valence edge was 0.68 eV off (root mean square), where 0.5 was allowed and predicting no change gives 0.70. A change of insulator was 0.69 eV off for electrons, against 0.64, and 0.87 for holes, against 0.92. Without silica, both were about twice as far off as predicting no change. Against internal photoemission, the conduction edges of insulators other than silica lay 0.5 eV too low on silicon, on average, and 0.5 eV too high on germanium. Barriers for holes were 0.7 eV too high on average, and Al₂O₃'s and HfO₂'s on silicon 0.9 to 2.3 eV too high. Nine of the alloy channels weren't compared, SiGe among them. The channel's gap, which the barrier for electrons subtracts, is unchecked, as are the density, the permittivity and the bonds.", "properties": {}}, "caveats": ["By our own rule, a cell is partly crystallised if its cations' strongest Bragg peak is over half a perfect crystal's. Glassy ones have 0.15 to 0.4 of it, and some lie between.", "The hybrid's gaps of these glasses can miss those of real films by about 2 eV either way. Silica's is 9.9 eV against a measured 8.9 (Afanas'ev and Stesmans, 2000)."], "quench_ps": 13.8, "partly_crystallised": false, "density_g_cm3": 2.282, "optical_permittivity_zz": 2.23, "gap_ev": {"r2scan": 4.429, "hse06": 5.529, "dielectric_dependent_pbe0": 8.296, "dielectric_dependent_pbe0_with_vibrations": 8.14}, "cations": {"Al": {"anions_around": 4.154, "median_bond_angstrom": 1.779}, "Si": {"anions_around": 4.0, "median_bond_angstrom": 1.617}}, "largest_force_left_ev_angstrom": 0.062, "structure_from_learned_potential": {"lattice_angstrom": [[11.975, 0.0, 0.0], [0.0, 11.975, 0.0], [0.0, 0.0, 11.975]], "sites_fractional": [["O", 0.3217, 0.9954, 0.29], ["O", 0.0865, 0.9054, 0.5977], ["O", 0.6074, 0.9937, 0.305], ["O", 0.7688, 0.8639, 0.9489], ["Al", 0.313, 0.6711, 0.1324], ["Al", 0.2817, 0.4435, 0.5825], ["Al", 0.7237, 0.6794, 0.1753], ["Al", 0.4811, 0.4907, 0.3876], ["O", 0.3299, 0.6179, 0.273], ["O", 0.1564, 0.4624, 0.2594], ["O", 0.3232, 0.9829, 0.0708], ["Al", 0.5676, 0.1164, 0.357], ["O", 0.6691, 0.0261, 0.5683], ["O", 0.071, 0.5204, 0.9607], ["Al", 0.928, 0.4805, 0.9663], ["Si", 0.0533, 0.0038, 0.0588], ["Al", 0.8485, 0.6609, 0.7763], ["O", 0.2583, 0.4123, 0.9295], ["O", 0.4177, 0.71, 0.0449], ["Al", 0.6897, 0.5469, 0.3833], ["O", 0.9296, 0.7747, 0.7534], ["Al", 0.0921, 0.4883, 0.1186], ["O", 0.8417, 0.7366, 0.1173], ["Al", 0.732, 0.2643, 0.7389], ["O", 0.3414, 0.9766, 0.8563], ["O", 0.5513, 0.8766, 0.1078], ["Al", 0.9933, 0.3121, 0.7987], ["O", 0.4664, 0.1931, 0.2783], ["O", 0.6152, 0.4315, 0.4382], ["O", 0.6534, 0.2121, 0.4205], ["O", 0.3453, 0.5339, 0.6671], ["O", 0.2748, 0.1683, 0.9544], ["O", 0.9374, 0.3441, 0.9234], ["Al", 0.6548, 0.9127, 0.2027], ["O", 0.6368, 0.6795, 0.0472], ["O", 0.5866, 0.4978, 0.9081], ["O", 0.5522, 0.3258, 0.0585], ["O", 0.6959, 0.9058, 0.7447], ["O", 0.0567, 0.2579, 0.5436], ["Al", 0.3924, 0.2866, 0.3739], ["Si", 0.7497, 0.0149, 0.6791], ["Si", 0.6842, 0.8298, 0.8515], ["O", 0.6591, 0.773, 0.2717], ["Si", 0.1607, 0.2201, 0.6517], ["O", 0.7401, 0.4513, 0.0351], ["O", 0.4856, 0.9614, 0.6734], ["O", 0.3796, 0.7654, 0.7288], ["O", 0.9913, 0.6476, 0.516], ["Si", 0.9674, 0.3564, 0.6021], ["O", 0.1726, 0.6843, 0.6422], ["Si", 0.6332, 0.3838, 0.9647], ["Al", 0.9814, 0.243, 0.1509], ["Si", 0.6037, 0.3046, 0.5036], ["O", 0.1885, 0.6798, 0.4143], ["O", 0.0414, 0.4148, 0.6979], ["O", 0.272, 0.9254, 0.4904], ["O", 0.583, 0.8335, 0.5101], ["O", 0.8801, 0.292, 0.69], ["Si", 0.3726, 0.9503, 0.4059], ["Al", 0.4609, 0.3003, 0.1668], ["O", 0.4677, 0.2915, 0.4967], ["Si", 0.8427, 0.862, 0.0647], ["O", 0.1083, 0.0585, 0.4298], ["Al", 0.4213, 0.8876, 0.7786], ["O", 0.9682, 0.9016, 0.0386], ["O", 0.065, 0.2385, 0.2767], ["O", 0.9131, 0.4358, 0.5083], ["O", 0.7366, 0.5431, 0.2416], ["Si", 0.5566, 0.9534, 0.5633], ["O", 0.1589, 0.5024, 0.5042], ["O", 0.2031, 0.0968, 0.6165], ["O", 0.4509, 0.3982, 0.2791], ["Al", 0.9673, 0.8804, 0.67], ["Al", 0.8155, 0.4373, 0.162], ["O", 0.8452, 0.5801, 0.9007], ["O", 0.9949, 0.1218, 0.0761], ["Al", 0.2924, 0.7454, 0.337], ["O", 0.6567, 0.3117, 0.6238], ["O", 0.2545, 0.3086, 0.6238], ["O", 0.5501, 0.8274, 0.8958], ["O", 0.7825, 0.9457, 0.1491], ["Al", 0.1114, 0.1997, 0.4087], ["Al", 0.5636, 0.7674, 0.3858], ["Si", 0.2045, 0.5344, 0.9377], ["Al", 0.2405, 0.2943, 0.0096], ["Al", 0.2931, 0.6543, 0.7251], ["Al", 0.2317, 0.5318, 0.3662], ["O", 0.2185, 0.5754, 0.0762], ["O", 0.4151, 0.8194, 0.3747], ["O", 0.7054, 0.6985, 0.8207], ["Si", 0.2588, 0.9439, 0.1801], ["Al", 0.6956, 0.589, 0.934], ["O", 0.8741, 0.9831, 0.6426], ["O", 0.1294, 0.9772, 0.1722], ["Si", 0.8826, 0.5684, 0.5403], ["O", 0.8583, 0.3053, 0.189], ["O", 0.3475, 0.4709, 0.4436], ["O", 0.2422, 0.6304, 0.8601], ["O", 0.0956, 0.2131, 0.7676], ["O", 0.1394, 0.9984, 0.9539], ["Al", 0.1894, 0.3157, 0.2337], ["Si", 0.5322, 0.7749, 0.0264], ["O", 0.3121, 0.2972, 0.1423], ["O", 0.2621, 0.8041, 0.2019], ["O", 0.8442, 0.5697, 0.6668], ["Si", 0.161, 0.9954, 0.5358], ["O", 0.4724, 0.0249, 0.4622], ["O", 0.6857, 0.307, 0.8698], ["Si", 0.2714, 0.0345, 0.9518], ["Si", 0.1237, 0.6339, 0.5333], ["O", 0.9437, 0.5012, 0.1189], ["O", 0.1112, 0.3324, 0.0959], ["O", 0.7413, 0.1221, 0.7541], ["O", 0.7876, 0.6122, 0.4582], ["O", 0.5543, 0.6188, 0.3816], ["O", 0.2465, 0.2664, 0.3685]]}, "structure_after_r2scan": {"lattice_angstrom": [[11.872, 0.048, 0.203], [0.048, 12.077, 0.22], [0.203, 0.22, 11.921]], "sites_fractional": [["O", 0.313, 0.9854, 0.2954], ["O", 0.1057, 0.9283, 0.6448], ["O", 0.6076, 0.9976, 0.2906], ["O", 0.7751, 0.8605, 0.9362], ["Al", 0.3085, 0.6692, 0.124], ["Al", 0.2819, 0.4567, 0.5853], ["Al", 0.7241, 0.6781, 0.1716], ["Al", 0.4795, 0.4867, 0.3817], ["O", 0.3313, 0.6138, 0.2644], ["O", 0.1531, 0.461, 0.2619], ["O", 0.3252, 0.997, 0.0756], ["Al", 0.569, 0.1132, 0.3526], ["O", 0.6759, 0.0183, 0.5541], ["O", 0.0648, 0.5151, 0.9626], ["Al", 0.9206, 0.4729, 0.9711], ["Si", 0.0534, 0.0044, 0.062], ["Al", 0.8513, 0.6588, 0.7745], ["O", 0.2614, 0.4214, 0.934], ["O", 0.4158, 0.7041, 0.0327], ["Al", 0.688, 0.5435, 0.3834], ["O", 0.932, 0.7725, 0.7542], ["Al", 0.0862, 0.4865, 0.1213], ["O", 0.8432, 0.7363, 0.1103], ["Al", 0.7306, 0.258, 0.7343], ["O", 0.3511, 0.9889, 0.8601], ["O", 0.542, 0.867, 0.1079], ["Al", 0.9903, 0.3088, 0.8042], ["O", 0.4623, 0.1899, 0.2822], ["O", 0.6135, 0.4254, 0.432], ["O", 0.6522, 0.2077, 0.4153], ["O", 0.3436, 0.5544, 0.6561], ["O", 0.2775, 0.1791, 0.9529], ["O", 0.9368, 0.3386, 0.9313], ["Al", 0.6479, 0.9095, 0.1941], ["O", 0.6368, 0.6769, 0.0449], ["O", 0.5911, 0.4919, 0.9104], ["O", 0.5551, 0.3167, 0.0593], ["O", 0.7, 0.9008, 0.7333], ["O", 0.0632, 0.2651, 0.5499], ["Al", 0.3912, 0.2828, 0.3791], ["Si", 0.7522, 0.0117, 0.6667], ["Si", 0.6873, 0.8277, 0.8447], ["O", 0.6576, 0.7705, 0.2681], ["Si", 0.1679, 0.2302, 0.6573], ["O", 0.7449, 0.4372, 0.0367], ["O", 0.4913, 0.9619, 0.6702], ["O", 0.3704, 0.7769, 0.7382], ["O", 0.9882, 0.6525, 0.5079], ["Si", 0.9692, 0.3597, 0.6064], ["O", 0.1669, 0.6986, 0.631], ["Si", 0.6395, 0.3766, 0.9649], ["Al", 0.9807, 0.2384, 0.1625], ["Si", 0.6029, 0.2982, 0.4998], ["O", 0.1878, 0.682, 0.4046], ["O", 0.0367, 0.4164, 0.7035], ["O", 0.2788, 0.9303, 0.5079], ["O", 0.5845, 0.8281, 0.5077], ["O", 0.8801, 0.29, 0.6936], ["Si", 0.372, 0.9447, 0.4096], ["Al", 0.4594, 0.2962, 0.1687], ["O", 0.4659, 0.2857, 0.5], ["Si", 0.8435, 0.861, 0.0539], ["O", 0.1079, 0.0575, 0.4507], ["Al", 0.422, 0.8943, 0.781], ["O", 0.9697, 0.906, 0.031], ["O", 0.0649, 0.233, 0.2859], ["O", 0.9166, 0.4398, 0.5107], ["O", 0.7323, 0.5409, 0.2393], ["Si", 0.561, 0.9481, 0.5574], ["O", 0.1566, 0.5098, 0.5078], ["O", 0.2228, 0.1157, 0.6142], ["O", 0.4514, 0.3936, 0.2782], ["Al", 0.9746, 0.887, 0.6832], ["Al", 0.8102, 0.4292, 0.1686], ["O", 0.8431, 0.575, 0.8998], ["O", 0.9946, 0.1201, 0.0877], ["Al", 0.2991, 0.7409, 0.3273], ["O", 0.6586, 0.3069, 0.6174], ["O", 0.257, 0.3253, 0.6372], ["O", 0.5525, 0.8293, 0.8929], ["O", 0.7749, 0.9427, 0.1328], ["Al", 0.1117, 0.1967, 0.419], ["Al", 0.5631, 0.7611, 0.3873], ["Si", 0.1975, 0.5387, 0.936], ["Al", 0.2419, 0.3005, 0.0124], ["Al", 0.2854, 0.6689, 0.7183], ["Al", 0.2288, 0.5308, 0.3639], ["O", 0.208, 0.5813, 0.0735], ["O", 0.414, 0.8146, 0.3771], ["O", 0.7052, 0.6971, 0.8177], ["Si", 0.258, 0.9426, 0.1806], ["Al", 0.6928, 0.5881, 0.9307], ["O", 0.881, 0.9831, 0.6355], ["O", 0.1253, 0.9664, 0.1746], ["Si", 0.8815, 0.5708, 0.5369], ["O", 0.856, 0.2998, 0.2034], ["O", 0.3448, 0.47, 0.4418], ["O", 0.2259, 0.6345, 0.851], ["O", 0.0959, 0.2128, 0.7718], ["O", 0.1447, 0.0084, 0.9575], ["Al", 0.1872, 0.3148, 0.2388], ["Si", 0.5304, 0.7715, 0.0226], ["O", 0.311, 0.2977, 0.1446], ["O", 0.2701, 0.8031, 0.1934], ["O", 0.8417, 0.5736, 0.6646], ["Si", 0.1732, 0.0058, 0.557], ["O", 0.4761, 0.0174, 0.4563], ["O", 0.6897, 0.3022, 0.8669], ["Si", 0.2765, 0.0465, 0.9539], ["Si", 0.1213, 0.6412, 0.5273], ["O", 0.9368, 0.4964, 0.1234], ["O", 0.1092, 0.3323, 0.1027], ["O", 0.7348, 0.1158, 0.7413], ["O", 0.7854, 0.6087, 0.4534], ["O", 0.5512, 0.6148, 0.3832], ["O", 0.2448, 0.2657, 0.3742]]}, "run_times": ["r²SCAN and HSE06 on the channel's crystal in our DFT code (8 atoms): 40 s on 16 vCPUs (AMD EPYC).", "melt, quench and vibrations of the glass with PET-MAD, 6 runs (116 atoms): 2,317 to 2,415 s each on 4 vCPUs (AMD EPYC).", "r²SCAN relaxation of the glass in our DFT code, 6 runs (116 atoms): 118 to 211 s each on 16 vCPUs (AMD EPYC, Intel Xeon).", "levels of the glass in our DFT code, once with HSE06 and twice with dielectric-dependent PBE0, 6 runs (116 atoms): 167 to 314 s each on 16 vCPUs (AMD EPYC, Intel Xeon).", "melt and quench of the insulator on the channel with PET-MAD, 10 runs (239 atoms): 990 to 1,347 s each on 16 vCPUs (AMD EPYC).", "r²SCAN relaxation of the stack in our DFT code, 10 runs (239 atoms): 164 to 600 s each on 16 vCPUs (AMD EPYC, Intel Xeon)."]}